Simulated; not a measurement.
{"formula": "Li2PbMgCl6", "space_group": "R3", "property": "spin–orbit splittings at the band edges", "method": {"name": "r²SCAN with spin–orbit coupling", "program": "dft", "known_error": "In our tests on 11 semiconductors with no atom heavier than tellurium, r²SCAN's split-off energies were typically 5% under the measured ones (in Carrier and Wei, arXiv:cond-mat/0403409), while its gaps are usually too narrow, and its spin splittings have had only one test against measurement (Sakano et al., arXiv:1205.3005)."}, "notes": ["The bands, and so the gap, were made self-consistent with spin–orbit coupling, with no atom moved.", "Coordinates of k are in the reciprocal axes of the conventional cell.", "The remaining notes are on the crystal's structure and ground state.", "Without spin–orbit coupling, the gap in r²SCAN of a halide of Tl or Pb is typically about 10% too narrow.", "With spin–orbit coupling a gap in r²SCAN is usually too narrow, so it needn't be nearer the real one than the gap without."], "values": {"r²SCAN_gap_without_the_coupling_eV": 4.59, "r²SCAN_gap_with_the_coupling_eV": 3.93, "valence_top_at": "near k = (0.28, −0.15, 0.45)", "conduction_bottom_at": "near k = (0.44, −0.19, 0.35)", "valence_spin_splitting_meV": 17, "conduction_spin_splitting_meV": 130}, "structure": {"cell": {"a": 6.596, "c": 18.083}, "sites": [["Li", "3a", 0, 0, 0], ["Li", "3a", 0, 0, 0.4904], ["Pb", "3a", 0, 0, 0.1999], ["Mg", "3a", 0, 0, 0.6893], ["Cl", "9b", 0.0002, 0.3353, 0.4245], ["Cl", "9b", 0.0174, 0.6186, 0.2661]], "relaxed_in": "r²SCAN", "starting_structure": "a calculated one from the Alexandria database"}, "ground_state": {"method": "r²SCAN", "program": "dft", "energy_above_hull_meV_per_atom": 42, "magnetic_order": "none"}, "notes_on_the_results": {"notes": ["Without the coupling, the conduction edge at the zone-boundary point k = (0, 0, 1.5) has three levels within 1.11 eV. With it, the second pair of levels there lies 1.52 eV higher than the first, and the third 2.18 eV higher. The closest fit to one threefold level has a split-off energy of 1.57 eV. That doesn't count as a value, since levels so far apart may be unrelated, and fit by chance.", "Without the coupling, the valence edge isn't a threefold level that lies clear of the other bands, so it gets no split-off energy.", "Spins at the valence edge: the band's two branches lie 17 meV apart. The edge is a valley away from the k-points at which time reversal makes them meet, so it has no linear coefficient.", "Spins at the conduction edge: the band's two branches lie 134 meV apart. The edge is a valley away from the k-points at which time reversal makes them meet, so it has no linear coefficient. Of such points the band comes nearest to the edge at the zone-boundary point k = (0, 0, 1.5), 45 meV higher, near which its branches part by 2αk, with α of 0.39 eV Å across [0 0 1] and 0.20 along it."]}, "run_times": {"this_property": ["r²SCAN+SOC single point with band energies (10 atoms, 50 k-points, with a search for the band edges over many further k-points): 11 s on 16 vCPUs (AMD EPYC)."]}}